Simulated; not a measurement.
{"formula": "Na2Pb3PuS6", "space_group": "C2/m", "property": "magnetic ordering temperature, exchange couplings and magnons", "method": {"name": "r²SCAN+rVV10 fit to collinear orders' energies, with a classical Monte Carlo", "program": "The DFT code and UppASD 6.0.2", "known_error": "Our tests had too few crystals with such spins to give its error."}, "notes": ["The couplings are from the energies of collinear orders, with the relaxed crystal held. 10 runs were made, in cells of up to 24 atoms. The k-meshes have 32 points.", "The Curie–Weiss temperature is much rougher than an ordering temperature, and can have the wrong sign where couplings compete.", "With the same couplings, quantum spins S would have mean-field and Curie–Weiss temperatures (S + 1)/S times as large as these classical ones.", "The remaining notes are on the crystal's structure and ground state.", "A partly filled 5f shell has several states in r²SCAN, and a calculation can end in one that is up to 0.1 eV per atom above the lowest, with another gap and another ranking of the magnetic orders.", "r²SCAN puts the filled 5f levels of plutonium too high and the empty ones too low, so the real gap may be much wider than r²SCAN's.", "With spin–orbit coupling a gap in r²SCAN+rVV10 is usually too narrow, so it needn't be nearer the real one than the gap without.", "r²SCAN+rVV10 can choose the wrong magnetic order, or give one to a crystal that really has none."], "caution": "Some of these results are doubtful; see the notes after them.", "values": {"neel_temperature_K": null}, "structure": {"cell": {"a": 7.119, "b": 12.178, "c": 7.123, "beta": 108.63}, "sites": [["Na", "4g", 0, 0.167, 0], ["Pb", "2c", 0, 0, 0.5], ["Pb", "4h", 0, 0.333, 0.5], ["Pu", "2b", 0, 0.5, 0], ["S", "4i", 0.2682, 0, 0.2451], ["S", "8j", 0.234, 0.3449, 0.2278]], "relaxed_in": "r²SCAN+rVV10", "starting_structure": "a calculated one from the Alexandria database"}, "ground_state": {"method": "r²SCAN+rVV10", "program": "dft", "energy_above_hull_meV_per_atom": 10, "magnetic_order": "antiferromagnetic"}, "notes_on_the_results": {"notes": ["Because of the f moments of Pu, none of the figures below is given as a value.", "They are fitted to E = −Σ J e·e over pairs of unit vectors, so a positive J favours parallel spins. There are 5 couplings, out to 9.2 Å, which take in those of longer bonds. They have as many terms as there are energies, so nothing tests the fit. The spins are Pu 4.0 μB, by the orders' net moments. Spin–orbit coupling is left out, and the functional describes the f moments of Pu badly, so what follows may be far from the truth.", "The chief couplings in meV, each with the first atom's number of such neighbours and how their spins lie: Pu–Pu +0.56 (4 at 7.05 Å, opposed), −1.17 (2 at 7.12 Å, opposed), −0.33 (2 at 7.12 Å, parallel), −1.77 (2 at 8.31 Å, opposed), +0.70 (4 at 9.18 Å, parallel).", "All of one atom's couplings add up to: Pu +5.79 meV. In such a sum each counts as positive where it favours this order. In the model, parallel spins lie 3.6 meV per spin above this order, with the structure held.", "In the model this order is stable against every small turn, so no spiral, canting or other order lies lower.", "In a classical Monte Carlo (UppASD) it orders at 13 K, against 22 K in mean field. The order's stiffness depends on distant couplings, which stand in for all longer ones, so the Monte Carlo's figure is rough. Couplings that oppose this order cancel 33% of those that favour it. The Monte Carlo's figure is sensitive to errors in that share. The Curie–Weiss temperature is −5.8 K for these classical spins.", "Magnons, by UppASD's linear spin-wave theory without anisotropy: their band is 4.0 meV wide, and long waves travel at 3.0 km/s in the fastest direction and 0.47 in the slowest. But the long waves depend too much on distant couplings for that to be given as a value.", "The remaining notes are on the crystal's structure and ground state.", "The ground state's moments on plutonium are the spins alone, without the orbital moments that spin–orbit coupling brings. The real moments on plutonium, and their order, may be quite different, or they may vanish."]}, "run_times": {"this_property": ["r²SCAN+rVV10 single point, 10 runs (24 atoms, 32 k-points, spin-polarised): 79 s to 8.9 min each on 16 vCPUs, summing to 36 min.", "UppASD, classical Heisenberg Monte Carlo temperature scan with the model's ground state and spin waves (2 spins and 14 couplings per cell, supercells of some thousands of spins): 19 s on 16 vCPUs (AMD EPYC).", "Together these used 9.7 vCPU-hours."]}}